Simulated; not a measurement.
{"formula": "Sr6La3Cu3Ti3O20", "space_group": "Cm", "property": "Bader charges", "method": {"name": "r²SCAN, with Bader's analysis of the density", "program": "our DFT code", "known_error": "In our tests on over 100 crystals, our DFT code's and VASP's mean charges of an element differed by 0.01 e in the median, and by about 0.3 e at most, in perchlorates, where our DFT code's match a calculation with all the electrons."}, "notes": ["Sites are numbered by element in the order of the structure's list, and are given only where an element's atoms differ by 0.05 e or more.", "A Bader charge is not an oxidation state: in a salt it's usually smaller, and in an alloy it also counts how the atoms share the space.", "Our own script averages the atoms' charges, and gives any maximum of the density on a bond between two like atoms of a non-metal or metalloid to those atoms.", "The remaining notes are on the crystal's structure and ground state.", "r²SCAN can choose the wrong magnetic order, or give one to a crystal that really has none."], "caution": "The crystal's structure or ground state is in some doubt; see the notes after the results.", "values": {"mean_charges_e": {"Sr": 1.6, "La": 2.11, "Cu": 1.19, "Ti": 2.3, "O": -1.32}, "charges_of_unlike_sites_e": {"Cu1": 1.38, "Cu2": 1.11, "Cu3": 1.09, "O1": -1.3, "O2": -1.33, "O3": -1.33, "O4": -1.42, "O5": -1.32, "O6": -1.38, "O7": -1.29, "O8": -1.21, "O9": -1.3, "O10": -1.26, "O11": -1.33, "O12": -1.29, "O13": -1.29, "O14": -1.33, "O15": -1.4, "O16": -1.4, "O17": -1.43, "O18": -1.24, "O19": -1.33, "O20": -1.25}, "mean_basin_volumes_Å3": {"Sr": 16.0, "La": 18.0, "Cu": 9.3, "Ti": 6.6, "O": 12.9}}, "structure": {"cell": {"a": 20.599, "b": 3.882, "c": 11.622, "beta": 100.82}, "sites": [["Sr", "2a", 0, 0, 0], ["Sr", "2a", 0.0018, 0, 0.3234], ["Sr", "2a", 0.0059, 0, 0.6683], ["Sr", "2a", 0.1835, 0, 0.4046], ["Sr", "2a", 0.187, 0, 0.7069], ["Sr", "2a", 0.8221, 0, 0.9427], ["La", "2a", 0.1877, 0, 0.0626], ["La", "2a", 0.8244, 0, 0.5928], ["La", "2a", 0.8257, 0, 0.2778], ["Cu", "2a", 0.4062, 0, 0.1335], ["Cu", "2a", 0.4147, 0, 0.4674], ["Cu", "2a", 0.5953, 0, 0.5277], ["Ti", "2a", 0.4073, 0, 0.7986], ["Ti", "2a", 0.5979, 0, 0.2001], ["Ti", "2a", 0.6019, 0, 0.8592], ["O", "2a", 0.0867, 0, 0.5253], ["O", "2a", 0.104, 0, 0.1952], ["O", "2a", 0.1039, 0, 0.8676], ["O", "2a", 0.3029, 0, 0.4277], ["O", "2a", 0.3046, 0, 0.1129], ["O", "2a", 0.3118, 0, 0.7448], ["O", "2a", 0.4021, 0, 0.9582], ["O", "2a", 0.4121, 0, 0.3053], ["O", "2a", 0.4176, 0, 0.6316], ["O", "2a", 0.5056, 0, 0.1572], ["O", "2a", 0.5058, 0, 0.8394], ["O", "2a", 0.5956, 0, 0.3608], ["O", "2a", 0.5973, 0, 0.696], ["O", "2a", 0.6045, 0, 0.0322], ["O", "2a", 0.7005, 0, 0.905], ["O", "2a", 0.703, 0, 0.2215], ["O", "2a", 0.713, 0, 0.5668], ["O", "2a", 0.9047, 0, 0.1359], ["O", "2a", 0.9077, 0, 0.7946], ["O", "2a", 0.9173, 0, 0.4664]], "relaxed_in": "r²SCAN", "starting_structure": "a calculated one from the Materials Project"}, "ground_state": {"method": "r²SCAN", "program": "our DFT code", "energy_above_hull_meV_per_atom": 15, "magnetic_order": "antiferromagnetic"}, "notes_on_the_results": {"notes": ["The remaining notes are on the crystal's structure and ground state.", "The crystal's relaxation began in space group P1 with 35 atoms in the primitive cell, and ended within 0.03 Å of the higher symmetry of space group Cm.", "Without a U, the gap in r²SCAN of a compound with moments on an open d shell can be several times too narrow."]}, "run_times": {"this_property": ["Our DFT code, r²SCAN single point with Bader charges (70 atoms, 60 k-points, spin-polarised): 23 min on 16 vCPUs (AMD EPYC)."]}}